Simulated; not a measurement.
{"formula": "CaCuIn", "space_group": "Pnma", "property": "plasma frequency and Fermi velocity", "method": {"name": "r²SCAN", "program": "The DFT code and BoltzTraP2 26.3.1", "known_error": "In our tests on 28 metals, its plasma frequencies missed the measured ones by 13% in the median and were mostly too high, most of all in the magnets Fe and FeSn, at 1.7 and 2.6 times the measured."}, "notes": ["BoltzTraP2 interpolated the bands from 2358 irreducible k-points. The sums over the Fermi surface are at 300 K, without spin–orbit coupling. The plasma frequency is Drude's, unscreened. All electrons are taken to have one mean free path λ, which isn't calculated. Correlations that make electrons heavier are left out."], "values": {"plasma_frequency_eV": 3.68, "rms_fermi_velocity_1e5_m_per_s": 5.64, "resistivity_times_mean_free_path_1e-16_ohm_m2": 21.7, "lowest_plasma_frequency_eV": 3.09, "highest_plasma_frequency_eV": 4.0, "resistivity_times_mean_free_path_along_best_axis_1e-16_ohm_m2": 17.7, "resistivity_times_mean_free_path_along_worst_axis_1e-16_ohm_m2": 32.0}, "structure": {"cell": {"a": 7.272, "b": 4.503, "c": 8.084}, "sites": [["Ca", "4c", 0.0249, 0.25, 0.1812], ["Cu", "4c", 0.2853, 0.25, 0.8788], ["In", "4c", 0.1558, 0.25, 0.5634]], "relaxed_in": "r²SCAN", "starting_structure": "a calculated one from the Alexandria database"}, "ground_state": {"method": "r²SCAN", "program": "dft", "energy_above_hull_meV_per_atom": 30, "magnetic_order": "none"}, "notes_on_the_results": {"notes": ["The plasma frequency is 4.00 eV along b, 3.88 along c and 3.09 along a, with a root mean square of 3.68. On their own k-mesh, these sums have 0.36 states per eV and atom at the Fermi level.", "The resistivity times λ is 17.7 × 10⁻¹⁶ Ω m² along b, 19.8 along c and 32.0 along a, with a harmonic mean of 21.7."]}, "run_times": {"this_property": ["r²SCAN single point with band energies, 10 runs (12 atoms, 168 k-points): from 11 s (bands at 60 k-points) to 45 s (bands at 924 k-points) on 16 vCPUs (AMD EPYC), summing to 4.7 min.", "BoltzTraP2, band interpolation and Boltzmann transport, 5 runs (12 atoms, 8 bands): from 3 s (60 irreducible k-points) to 50 s (2,358 irreducible k-points) on 4 vCPUs (AMD EPYC), summing to 72 s.", "Together these used 81 vCPU-minutes."]}}